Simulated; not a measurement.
{"material": "amorphous In₁₄Sb₁₀Te₇₆", "family": "infrared chalcogenide glasses", "design": {"base": "Te", "second": "In", "second_percent": 14, "third": "Sb", "third_percent": 10, "fourth": null, "fourth_percent": 0}, "nominal_atomic_percent": {"In": 14.0, "Sb": 10.0, "Te": 76.0}, "method": "One cell of this glass, which learned potentials quenched from the melt and DFT then relaxed. One cell's values scatter about the glass's. The melts were cooled under a load, which was chosen to bring six trial glasses near their measured densities. So fast a quench leaves more disorder than a real glass has, and the composition may really crystallise or unmix. VASP then calculated the cells in r²SCAN+rVV10 at one k-point, without spin. A cell counts as relaxed if no force is over 0.15 eV/Å. A learned potential proposes how the ions follow a strain or a field, and directions in which it slides are pinned. That can leave one cell's modulus a fifth too high. The moduli are Voigt's averages, an upper bound. Neighbours are counted within 0.4 Å of the sum of their covalent radii but not across four-membered rings, and their means are over the atoms. The mean bond length averages each kind of bond's median. The formation energy is from the elements' crystals and molecules, whose runs had their own cutoff and k-meshes, with no correction. The electrons' responses are plain r²SCAN's. The spectrum is of independent electrons on a finer mesh, with the empty bands raised by HSE06's shift. Tauc's line is fitted where α is 100,000 to 400,000 per cm. The index is at 1550 nm, from that spectrum alone. The index leaves out the defects' absorption, below the Tauc gap or under 0.25 eV in r²SCAN. A nearly gapless cell's index can be a fifth from the others'.", "check_against_measurements": {"summary": "Against measurements on chalcogenide films and glasses, this method's mean error, and its root-mean-square error in a change, were: density 3% low and 4% (32 cases, and 1 with no value); Young's modulus 14% low and 20% (32 cases); index 7% high and 11% (18 cases); dielectric constant κ 4% high and 24% (8 cases, and 2 with no value); Tauc gap 22% low and 29% (27 cases). Over amorphous materials of all sorts, they were 1% high and 2% for 50 bond lengths, and 1% high and 13% for 53 coordination numbers. Between like materials the Tauc gap did no better than predicting no change. There were too few cases to judge dielectric constant κ. No formation energy or thermal conductivity was compared.", "properties": {"density": {"bar": "met", "least_change_taken_as_resolved": "10%"}, "Young's modulus": {"bar": "missed, with an error in a change of 20%, against a bar of 13% and 44% for predicting no change", "least_change_taken_as_resolved": "22%"}, "refractive index": {"bar": "missed, with an error in a change of 11%, against a bar of 3.5% and 22% for predicting no change", "least_change_taken_as_resolved": "13%"}, "mean bond length": {"bar": "missed, with an error in a change of 2.7% among films, against a bar of 2% and 22% for predicting no change", "least_change_taken_as_resolved": "4%"}, "mean coordination number": {"bar": "missed, with an error in a change of 13% (15% among films), against a bar of 10% and 69% for predicting no change", "least_change_taken_as_resolved": "17%"}}, "failed": {"Tauc gap, between like materials": "an error in a change of 29%, against a bar of 9% and 24% for predicting no change"}}, "atoms_in_the_cell": {"In": 14, "Sb": 10, "Te": 76}, "density_g_per_cm3": 5.806, "youngs_modulus_gpa": 23.222, "mean_coordination": 2.9, "mean_bond_length_angstrom": 2.891, "formation_energy_ev_per_atom": -0.063, "bulk_modulus_gpa": 18.779, "shear_modulus_gpa": 8.974, "failures": [], "structure_from_the_learned_potential": {"cubic_cell_side_angstrom": 15.092, "positions_angstrom": {"In": [[12.412, 3.844, 12.64], [6.557, 8.954, 14.098], [0.901, 3.045, 10.941], [14.066, 1.149, 4.757], [2.248, 10.469, 12.989], [3.883, 1.125, 1.065], [8.186, 2.505, 2.389], [4.663, 1.465, 10.751], [10.57, 13.974, 14.997], [13.11, 7.777, 5.13], [0.181, 3.1, 0.187], [2.66, 12.444, 3.705], [14.194, 12.532, 14.348], [10.348, 6.822, 10.667]], "Sb": [[4.086, 4.57, 8.511], [1.774, 8.281, 3.464], [12.536, 0.863, 8.935], [5.011, 3.7, 4.823], [5.889, 5.98, 1.555], [8.757, 5.155, 13.979], [11.763, 12.639, 10.726], [9.77, 9.979, 4.134], [8.889, 1.939, 10.315], [9.597, 9.508, 8.164]], "Te": [[3.936, 1.357, 7.996], [2.995, 10.593, 7.227], [9.913, 11.227, 0.291], [11.455, 10.524, 6.324], [14.349, 5.753, 0.222], [0.684, 6.392, 12.972], [0.921, 7.18, 7.599], [3.919, 9.927, 4.609], [3.764, 12.327, 9.818], [3.479, 6.535, 5.016], [1.641, 15.011, 2.457], [6.685, 6.917, 7.068], [5.523, 1.32, 3.372], [7.58, 11.631, 13.603], [2.413, 8.239, 14.697], [0.461, 10.711, 10.796], [1.37, 4.438, 7.687], [3.554, 4.083, 11.28], [7.365, 5.031, 3.915], [3.211, 4.862, 2.711], [6.913, 11.218, 2.146], [13.056, 2.875, 6.828], [1.895, 12.532, 14.939], [13.732, 13.727, 7.628], [7.32, 3.703, 8.693], [2.251, 13.203, 6.407], [2.641, 14.978, 11.953], [10.31, 4.161, 1.234], [12.818, 13.779, 5.037], [6.624, 1.767, 6.832], [11.037, 3.744, 10.1], [4.784, 9.564, 1.304], [5.319, 13.3, 3.0], [7.878, 8.226, 11.142], [8.66, 11.23, 11.033], [2.91, 3.408, 14.925], [4.664, 6.997, 13.263], [1.747, 7.875, 10.146], [10.708, 7.288, 3.765], [10.609, 14.673, 12.264], [13.378, 2.114, 2.138], [8.92, 13.612, 3.372], [11.959, 10.986, 2.469], [15.05, 5.733, 4.416], [4.572, 7.465, 8.894], [6.463, 3.609, 0.148], [6.226, 13.223, 8.998], [6.931, 5.58, 11.651], [10.631, 2.311, 14.286], [9.883, 0.185, 8.34], [1.78, 1.268, 4.888], [7.327, 9.576, 6.332], [8.392, 7.473, 0.549], [8.197, 15.081, 0.842], [5.687, 13.278, 6.132], [9.854, 6.692, 7.692], [13.753, 9.714, 14.036], [15.016, 9.861, 4.957], [0.69, 11.077, 2.189], [14.241, 5.228, 10.809], [8.41, 12.605, 6.073], [1.18, 0.79, 9.333], [6.728, 0.778, 12.529], [14.406, 1.749, 12.977], [13.057, 14.22, 1.141], [10.531, 3.596, 5.997], [12.295, 8.847, 9.931], [12.534, 8.537, 1.311], [11.373, 6.46, 13.27], [12.782, 6.776, 7.756], [4.599, 10.246, 11.445], [9.746, 1.253, 4.479], [4.759, 14.469, 14.032], [14.411, 13.283, 11.593], [12.864, 4.788, 2.961], [11.285, 10.295, 12.357]]}}, "structure_relaxed_by_dft": {"cubic_cell_side_angstrom": 15.3, "positions_angstrom": {"In": [[12.826, 4.252, 13.186], [6.704, 9.015, 14.2], [0.87, 2.93, 11.219], [14.353, 1.162, 4.843], [2.195, 10.619, 13.057], [3.981, 1.074, 0.96], [8.197, 2.558, 2.425], [4.658, 1.495, 11.041], [10.765, 14.046, 15.076], [13.384, 8.084, 5.239], [0.296, 3.075, 0.161], [2.886, 12.727, 3.74], [14.467, 12.791, 14.525], [10.511, 6.833, 10.759]], "Sb": [[4.177, 4.735, 8.742], [2.235, 8.688, 3.582], [12.688, 1.068, 9.041], [4.868, 3.679, 4.743], [5.892, 6.037, 1.445], [9.017, 5.22, 14.368], [11.806, 12.686, 10.945], [9.816, 10.075, 4.252], [8.906, 2.061, 10.432], [9.828, 9.56, 8.282]], "Te": [[3.967, 1.31, 8.29], [2.311, 11.027, 7.413], [9.772, 11.424, 0.258], [11.597, 10.669, 6.365], [14.533, 5.706, 15.245], [0.611, 6.581, 12.859], [0.928, 7.154, 7.55], [4.134, 10.307, 5.165], [3.575, 12.477, 9.775], [3.966, 6.72, 4.862], [1.709, 15.19, 2.352], [6.881, 6.913, 7.341], [5.597, 1.22, 3.273], [7.667, 11.719, 13.575], [2.302, 8.332, 14.67], [0.426, 11.024, 10.844], [1.516, 4.478, 7.756], [3.509, 4.099, 11.503], [7.276, 5.002, 3.89], [3.222, 4.938, 2.703], [6.36, 10.632, 3.005], [13.139, 2.954, 6.841], [1.96, 12.644, 15.101], [13.908, 14.126, 7.719], [7.505, 3.756, 8.621], [2.106, 13.686, 6.326], [2.743, 15.054, 12.174], [10.518, 4.154, 1.576], [13.025, 14.035, 5.111], [6.664, 1.759, 6.923], [11.123, 3.792, 10.598], [4.692, 9.677, 0.986], [5.62, 13.33, 2.964], [7.966, 8.165, 11.256], [8.879, 11.188, 11.078], [3.015, 3.403, 15.103], [4.79, 7.008, 13.432], [1.693, 7.977, 10.12], [11.047, 7.473, 3.733], [10.726, 14.824, 12.388], [13.741, 2.274, 2.274], [9.046, 14.008, 3.307], [11.912, 11.213, 2.515], [0.121, 6.208, 4.335], [4.569, 7.518, 9.129], [6.599, 3.65, 0.089], [6.188, 13.059, 8.996], [7.056, 5.602, 12.096], [11.002, 2.559, 14.695], [10.08, 0.289, 8.528], [1.915, 1.212, 4.81], [7.486, 9.607, 6.638], [8.413, 7.579, 0.667], [8.482, 0.048, 0.85], [5.821, 13.444, 6.186], [10.092, 6.737, 7.698], [13.903, 9.991, 14.326], [0.094, 10.168, 5.002], [0.879, 11.264, 2.236], [14.392, 5.093, 10.825], [8.512, 12.675, 6.199], [1.343, 0.653, 9.582], [6.807, 0.717, 12.667], [14.538, 1.711, 13.233], [13.218, 14.442, 1.053], [10.633, 3.608, 5.935], [12.59, 8.784, 10.064], [12.605, 8.751, 1.411], [11.376, 6.787, 13.49], [12.977, 6.861, 7.787], [4.591, 10.639, 11.557], [9.407, 1.135, 4.809], [4.914, 14.58, 14.219], [14.516, 13.484, 11.712], [13.267, 4.935, 3.104], [11.551, 10.306, 12.543]]}}, "run_times": ["melt and quench on a learned NEP in LAMMPS, and an anneal on PET-MAD-S 1.6, 6 runs (100 atoms): 1,204 to 1,261 s each on 4 vCPUs (AMD EPYC).", "r²SCAN+rVV10 relaxation in VASP, 6 runs (100 atoms): 677 to 1,530 s each on 16 vCPUs (AMD EPYC, Intel Xeon).", "r²SCAN response to a field in VASP, with no result, 2 runs: 79 to 103 s each on 16 vCPUs (AMD EPYC, Intel Xeon).", "r²SCAN+rVV10 elastic constants in VASP, 6 runs (100 atoms): 1,181 to 2,169 s each on 16 vCPUs (AMD EPYC, Intel Xeon).", "HSE06 levels in VASP, 4 runs (100 atoms): 172 to 236 s each on 16 vCPUs (AMD EPYC, Intel Xeon).", "r²SCAN optical spectrum in VASP, 4 runs (100 atoms): 541 to 777 s each on 16 vCPUs (AMD EPYC, Intel Xeon).", "r²SCAN response to a field in VASP, 2 runs (100 atoms): 3,707 to 7,189 s each on 16 vCPUs (AMD EPYC).", "r²SCAN+rVV10 force constants in VASP, 2 runs (100 atoms): 539 to 570 s each on 16 vCPUs (AMD EPYC, Intel Xeon)."]}